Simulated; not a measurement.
{"formula": "La2Pt4In3Sn", "space_group": "P-4m2", "property": "relaxed structure and formation energy", "method": {"name": "r²SCAN", "program": "our DFT code", "known_error": "On alloys and other crystals with few anions or none in our tests, it missed measured formation enthalpies by 0.05 eV per atom and volumes by 1.5% on average. Its competing phases and elements may have used any of our builds. Put on one zero, their energies agreed within 0.13 meV per atom in nine of ten, but about one magnetic run in fifty ended in another state."}, "notes": ["The values with spin–orbit coupling rest on a further run, with no atom moved. All the others leave it out. In our tests on six compounds, our DFT code and VASP differed by 0.01 eV per atom on average in the coupling's effect on the formation energy.", "The hull is built from a list of measured and predicted phases of these elements, in the same method. Most of those were relaxed by a learned potential and then loosely by DFT, which in a few left the potential's cell as it was.", "In our tests the cohesive energies of 22 transition metals missed by 0.4 eV per atom on average, and a compound carries its elements' errors in proportion.", "The states at the Fermi level are averaged over about 0.1 eV.", "A label such as Pt1 counts that element's sites, in the structure's order.", "Our list of phases has no other structure of this formula, so none was compared.", "r²SCAN puts grey tin, the reference for Sn, about 0.1 eV per atom too far below white tin, the metal (against the real difference in Mehl et al., arXiv:2010.07168). So a metal's formation energy can be about 0.1 eV too high for each Sn atom, as our fit to measured intermetallics also finds, with a wide scatter. That changes its energy above the hull only where elemental Sn is a competing phase."], "structure": {"cell": {"a": 4.702, "c": 10.372}, "sites": [["La", "2g", 0, 0.5, 0.2376], ["Pt", "1a", 0, 0, 0], ["Pt", "1b", 0.5, 0.5, 0], ["Pt", "2g", 0, 0.5, 0.6263], ["In", "1c", 0.5, 0.5, 0.5], ["In", "2g", 0, 0.5, 0.8774], ["Sn", "1d", 0, 0, 0.5]], "relaxed_in": "r²SCAN", "before_relaxation": {"source": "a guess, made by putting other elements into a known structure and scaling its cell", "space_group": "P-4m2", "cell": {"a": 4.622, "c": 10.808}, "sites": [["La", "2g", 0, 0.5, 0.256], ["Pt", "1a", 0, 0, 0], ["Pt", "1b", 0.5, 0.5, 0], ["Pt", "2g", 0, 0.5, 0.6247], ["In", "1c", 0.5, 0.5, 0.5], ["In", "2g", 0, 0.5, 0.8734], ["Sn", "1d", 0, 0, 0.5]]}}, "values": {"formation_energy_eV_per_atom": -0.9, "energy_above_hull_meV_per_atom": 51, "cohesive_energy_eV_per_atom": 5.0, "band_gap_eV": 0.0, "states_at_fermi_level_per_eV_per_atom": 0.55, "unenhanced_sommerfeld_coefficient_mJ_per_K2_per_mol_of_atoms": 1.3, "density_g_per_cm3": 11.01, "volume_Å3_per_atom": 22.94, "magnetic_order": "none", "formation_energy_with_spin_orbit_eV_per_atom": -0.875, "band_gap_with_spin_orbit_eV": 0.0, "states_at_fermi_level_with_spin_orbit_per_eV_per_atom": 0.57, "dimensions_of_bonding": 3, "is_polar": false, "nearest_neighbours_Å": {"Pt–In": 2.6, "Pt–Sn": 2.69, "La–Pt": 3.41}, "neighbours": {"La": "8 Pt (4 at 3.41 and 4 at 3.61 Å), 7 In (4 at 3.53, 2 at 3.60 and 1 at 3.74 Å) and 2 Sn at 3.60 Å", "Pt1 and Pt2": "4 In at 2.67 Å, 4 Pt at 3.33 Å and 4 La at 3.41 Å", "Pt3": "3 In (1 at 2.60 and 2 at 2.69 Å), 2 Sn at 2.69 Å and 4 La at 3.61 Å", "In1": "4 Pt at 2.69 Å, 4 Sn at 3.33 Å and 4 La at 3.60 Å", "In2": "5 Pt (1 at 2.60 and 4 at 2.67 Å) and 5 La (4 at 3.53 and 1 at 3.74 Å)", "Sn": "4 Pt at 2.69 Å, 4 In at 3.33 Å and 4 La at 3.60 Å"}, "lowest_mixture_of_other_formulas": [{"formula": "LaPt2In2", "space_group": "P2_1/m", "share_of_atoms": 0.75, "formation_energy_eV_per_atom": -0.937, "structure_is_by_analogy": true}, {"formula": "LaPt2Sn2", "space_group": "P2_1/c", "share_of_atoms": 0.25, "formation_energy_eV_per_atom": -0.991, "structure_is_by_analogy": true}], "energy_above_that_mixture_meV_per_atom": 51}, "notes_on_the_results": {"notes": ["DFT reaches this structure both by itself and after a learned potential has taken the relaxation's first steps. No distortion of lower symmetry was looked for, except any that an order of spins or orbitals brings, so the crystal may be unstable against one.", "The formation energy is relative to double hcp La, fcc Pt, tetragonal In and grey Sn.", "No lower state came from starting with parallel or opposed spins."]}, "run_times": {"relaxation_and_ground_state": ["The learned potential PET-MAD, first guess at the structure, which DFT may not use (10 atoms): 10 s on 4 vCPUs (AMD EPYC).", "Our DFT code, r²SCAN single point, 8 runs (10 atoms): from 11 s (144 k-points, light settings) to 32 s (144 k-points, spin-polarised, light settings) on 4 vCPUs, summing to 3.0 min.", "Our DFT code, r²SCAN single point, 4 runs (20 atoms, 72 k-points, spin-polarised, light settings): 16 to 29 s each on 16 vCPUs (AMD EPYC), summing to 93 s.", "Our DFT code, r²SCAN relaxation (10 atoms, 192 k-points, 6 steps): 12 s on 16 vCPUs (AMD EPYC).", "Our DFT code, r²SCAN relaxation (10 atoms, 64 k-points, 6 steps): 20 s on 4 vCPUs (AMD EPYC).", "Our DFT code, r²SCAN single point with band energies (10 atoms, 196 k-points, bands at 121 k-points): 14 s on 16 vCPUs (AMD EPYC).", "Our DFT code, r²SCAN single point with density of states (10 atoms, 72 k-points, 576-point k-mesh for the density of states): 20 s on 4 vCPUs (AMD EPYC).", "Our DFT code, r²SCAN+SOC single point with density of states (10 atoms, 72 k-points, 576-point k-mesh for the density of states): 33 s on 16 vCPUs (AMD EPYC).", "Together these used 56 vCPU-minutes."]}}